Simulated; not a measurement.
{"title": "The residual resistivity of Ru (hcp) with Hf on sites of Ru, 3.1 for each 100 of all its sites", "composition, at.%": {"Ru": 96.9, "Hf": 3.1}, "the perfect crystal": "Ru (hcp), P6_3/mmc (194)", "series": ["The residual resistivity of Ru (hcp) with Hf on sites of Ru", "The residual resistivity of Ru (hcp) with defects, about 3 for each 100 of all the crystal's sites", "The residual resistivity of metals with Hf on sites of the host, about 3 for each 100 of all the crystal's sites"], "method": "The Kubo–Greenwood formula, summed by our own script on the levels and velocities of plane-wave PAW DFT in VASP 6.6.1, in r²SCAN, PBEsol and LDA, all on structures that PBEsol relaxed at 400 eV on 2×2×2 k-points. Each method has one self-consistent run on each cell, on 8 other inequivalent k-points, at 400 eV, with a Gaussian smearing of 0.1 eV and the PBE PAW datasets Ru and Hf_pv. The runs have no spin, and no moments were tried. A periodic cell conducts perfectly by itself, so each one's conductivity, as a mean over directions, was summed with an added scattering rate η of 0.1 to 0.5 eV (a Lorentzian's half width), and fitted to 1/(ρ + aη) + cη. The result is the cells' mean ρ, and the extrapolation is our own. The atoms are at rest, so it leaves out phonons, as well as grain boundaries, surfaces, spin–orbit coupling and localisation beyond the cell.", "structures found by": "Three supercells of different shapes each had 192 Ru sites. In each, 6 random Ru atoms were replaced by Hf. Each cell was shaken and relaxed on the learned potential PET-MAD, and PBEsol then relaxed its atoms and its cell. The disorder is frozen in, and wasn't annealed. We didn't calculate whether the crystal would hold so much, or would hold it in this form, so a real film may instead have other defects, clusters or a second phase.", "our tests": "We compared about 680 of our results with about 3 defects for each 100 sites, in PBEsol, with the dilute limit by another method and program, which they needn't match exactly. In hosts with ample carriers, about 530 defects with no spin gave a median of 0.99 times that limit, with four fifths between 0.78 and 1.22 times, and all between 0.3 and 2.5. Another 70 weak scatterers, whose limit is under 5 µΩ·cm, gave 0.8 to 2.3 times, and 34 that were run with spin 0.2 to 1.9. In semimetals and other hosts with few carriers, 46 gave 0.1 to 3.3 times. That leaves out the cases that we call unresolved and ten whose guests lay in another place, and no larger amount was compared. The functionals share these errors, so their spread is no bound on them.", "lab check": "This method narrowly passed its lab check on crystals. r²SCAN (or PBEsol, for three with moments) was off by a factor of 1.32 on average, where our limit for passing is 1.35, against the measured residual resistivities of 21 crystals with 2 to 26% of vacancies or solutes. It gave 0.6 to 1.3 times the measured value, but 3.5 times for one nitride whose perfect crystal is unstable. It put in the right order all ten pairs that differ only in amount, and whose measured values differ by over 20%. None had interstitials or exchanged atoms, and none was of NiAl, TiN, Ru, Mo, Rh or Ir.", "results": {"r²SCAN": {"the residual resistivity, in µΩ·cm": 13.3, "the same from each cell alone, µΩ·cm": [14.6, 13.0, 12.3], "the same from η of 0.2 to 0.6 eV, µΩ·cm": 14.5, "the same for the perfect crystal, which should give zero, µΩ·cm": 0.3, "states at the Fermi level, per eV and atom": 0.76, "the perfect crystal's states there": 0.83}, "PBEsol": {"the residual resistivity, in µΩ·cm": 13.2, "the same from each cell alone, µΩ·cm": [14.3, 13.1, 12.3], "the same from η of 0.2 to 0.6 eV, µΩ·cm": 14.4, "the same for the perfect crystal, which should give zero, µΩ·cm": 0.3, "states at the Fermi level, per eV and atom": 0.8, "the perfect crystal's states there": 0.85}, "LDA": {"the residual resistivity, in µΩ·cm": 13.1, "the same from each cell alone, µΩ·cm": [14.2, 12.7, 12.2], "the same from η of 0.2 to 0.6 eV, µΩ·cm": 14.2, "the same for the perfect crystal, which should give zero, µΩ·cm": 0.3, "states at the Fermi level, per eV and atom": 0.8, "the perfect crystal's states there": 0.86}}, "the methods' range, as % of their mean": 2, "the resistivity over the number of defects for each 100 of all the sites, µΩ·cm": {"r²SCAN": 4.3, "PBEsol": 4.2, "LDA": 4.2}, "each element's rough share of the states at the Fermi level within the atoms' spheres, in r²SCAN, %": {"Ru": 98, "Hf": 2}, "the relaxed cells, in PBEsol": {"density, g/cm³": 12.8, "the perfect crystal's density, g/cm³": 12.7, "swelling over the perfect crystal with as many sites, % by volume (unsure by 0.5 points or more)": 1.4, "the largest principal strain of any cell against the perfect crystal, at equal volumes, % (unsure by up to 2 points)": 0.2, "rms move of the atoms from their sites, Å": 0.04, "shortest and typical distance from an atom of the first element to the nearest of the second, Å": {"Hf–Hf": [2.81, 3.71], "Hf–Ru": [2.6, 2.68], "Ru–Ru": [2.54, 2.61]}}, "the first cell": {"vectors, Å": [[5.39, -9.341, -8.534], [10.781, 0.002, 8.532], [-5.391, -9.338, 8.531]], "atoms, Å": [["Ru", 1.35, -14.79, 1.06], ["Ru", 2.69, -15.55, 3.17], ["Ru", 0.01, -12.45, 1.06], ["Ru", 1.35, -13.23, 3.19], ["Ru", 0.0, -12.45, 5.3], ["Ru", 1.36, -13.23, 7.43], ["Ru", -1.34, -10.12, 5.33], ["Ru", 0.0, -10.89, 7.47], ["Ru", -2.7, -7.76, 5.34], ["Ru", -1.34, -8.55, 7.45], ["Ru", 2.71, -17.11, 1.04], ["Ru", 4.03, -17.86, 3.19], ["Ru", 4.04, -14.77, 5.31], ["Ru", 5.39, -15.56, 7.45], ["Ru", 2.7, -12.46, 1.07], ["Ru", 4.04, -13.23, 3.2], ["Ru", 2.7, -12.45, 5.34], ["Ru", 4.05, -13.22, 7.46], ["Ru", 1.37, -10.17, 1.07], ["Ru", 2.7, -10.9, 3.21], ["Ru", 1.34, -10.13, 5.34], ["Ru", 2.71, -10.9, 7.44], ["Ru", 1.37, -10.09, 9.53], ["Ru", 2.77, -10.86, 11.65], ["Ru", 1.37, -8.58, 3.25], ["Ru", 0.0, -7.79, 5.32], ["Ru", 1.35, -8.54, 7.45], ["Ru", 0.0, -7.78, 9.59], ["Ru", 1.37, -8.5, 11.72], ["Ru", -1.37, -5.45, 5.35], ["Ru", -0.01, -6.23, 7.47], ["Ru", 4.04, -14.79, 1.06], ["Ru", 5.39, -15.56, 3.2], ["Ru", 2.69, -12.45, -3.21], ["Ru", 4.04, -13.24, -1.05], ["Ru", 6.75, -14.78, 5.33], ["Ru", 8.1, -15.55, 7.46], ["Ru", 5.39, -12.47, 1.1], ["Ru", 6.74, -13.23, 3.2], ["Ru", 5.39, -12.45, 5.33], ["Ru", 6.74, -13.23, 7.47], ["Ru", 5.4, -12.44, 9.57], ["Ru", 6.75, -13.23, 11.72], ["Ru", 3.99, -10.11, -3.2], ["Ru", 5.35, -10.94, -1.01], ["Ru", 4.05, -10.12, 1.08], ["Ru", 5.38, -10.9, 3.22], ["Ru", 4.05, -10.12, 5.33], ["Ru", 5.4, -10.9, 7.47], ["Ru", 4.06, -10.11, 9.56], ["Ru", 5.39, -10.88, 11.71], ["Ru", 2.7, -7.78, -3.23], ["Ru", 4.0, -8.58, -1.08], ["Ru", 2.74, -7.79, 1.09], ["Ru", 4.03, -8.59, 3.23], ["Ru", 2.7, -7.79, 5.35], ["Ru", 4.04, -8.56, 7.47], ["Ru", 2.7, -7.77, 9.59], ["Ru", 4.04, -8.55, 11.72], ["Ru", 8.09, -17.1, 5.33], ["Ru", 9.43, -17.89, 7.47], ["Ru", 1.39, -5.44, 1.14], ["Ru", 2.7, -6.24, 3.22], ["Ru", 1.35, -5.45, 5.36], ["Ru", 2.7, -6.23, 7.47], ["Ru", 6.74, -14.79, 1.07], ["Ru", 8.09, -15.56, 3.2], ["Ru", -0.03, -3.11, 1.12], ["Ru", 1.35, -3.88, 3.2], ["Ru", 5.36, -12.51, -3.19], ["Ru", 6.73, -13.22, -1.07], ["Ru", 9.43, -14.78, 9.59], ["Ru", 0.0, -15.55, 3.17], ["Ru", 8.08, -12.46, 5.34], ["Ru", 9.43, -13.23, 7.46], ["Ru", 8.08, -12.45, 9.59], ["Ru", -1.34, -13.23, 3.17], ["Ru", 6.74, -10.16, 1.13], ["Ru", 8.1, -10.9, 3.22], ["Ru", 6.73, -10.13, 5.33], ["Ru", 8.09, -10.9, 7.45], ["Ru", 6.75, -10.11, 9.6], ["Ru", 8.08, -10.89, 11.71], ["Ru", 6.74, -10.12, 13.87], ["Ru", -2.69, -10.85, 7.44], ["Ru", 5.35, -7.74, -3.26], ["Ru", 5.35, -7.77, 1.14], ["Ru", 6.74, -8.57, 3.19], ["Ru", 5.38, -7.79, 5.34], ["Ru", 6.72, -8.56, 7.45], ["Ru", 5.39, -7.79, 9.6], ["Ru", 6.74, -8.55, 11.73], ["Ru", 5.38, -7.77, 13.86], ["Ru", -4.05, -8.55, 7.47], ["Ru", 4.03, -5.44, -3.22], ["Ru", 5.36, -6.18, -1.08], ["Ru", 4.03, -5.45, 1.06], ["Ru", 5.4, -6.22, 3.21], ["Ru", 4.04, -5.46, 5.34], ["Ru", 5.38, -6.24, 7.49], ["Ru", 4.04, -5.45, 9.61], ["Ru", 5.39, -6.22, 11.74], ["Ru", 9.44, -14.77, 5.33], ["Ru", 10.78, -15.55, 7.46], ["Ru", -2.67, -12.43, 5.27], ["Ru", 4.08, -3.9, -1.1], ["Ru", 2.73, -3.1, 1.1], ["Ru", 4.02, -3.94, 3.21], ["Ru", 2.72, -3.17, 5.34], ["Ru", 4.03, -3.91, 7.52], ["Ru", 8.09, -12.47, 1.1], ["Ru", 9.43, -13.24, 3.21], ["Ru", 1.34, -0.78, 1.06], ["Ru", 2.68, -1.57, 3.14], ["Ru", 8.13, -10.94, -0.99], ["Ru", -0.01, -17.11, 1.04], ["Ru", 6.74, -8.52, -5.4], ["Ru", 10.77, -12.45, 5.34], ["Ru", 1.34, -13.24, -1.07], ["Ru", 9.43, -10.11, 1.08], ["Ru", 10.78, -10.9, 3.2], ["Ru", 9.44, -10.14, 5.32], ["Ru", 10.77, -10.89, 7.47], ["Ru", 9.41, -10.17, 9.59], ["Ru", 0.0, -10.89, 3.2], ["Ru", 8.12, -7.73, -3.24], ["Ru", 9.49, -8.56, -1.05], ["Ru", 8.13, -7.76, 1.14], ["Ru", 9.45, -8.58, 3.22], ["Ru", 8.08, -7.79, 5.32], ["Ru", 9.41, -8.59, 7.41], ["Ru", 8.03, -7.78, 9.6], ["Ru", -1.38, -8.58, 3.25], ["Ru", 1.35, -14.8, 5.32], ["Ru", 8.12, -6.16, -1.07], ["Ru", 6.75, -5.48, 1.03], ["Ru", 8.08, -6.21, 3.23], ["Ru", 6.72, -5.5, 5.34], ["Ru", 8.09, -6.23, 7.47], ["Ru", 6.74, -5.46, 9.63], ["Ru", 8.09, -6.23, 11.72], ["Ru", 12.13, -14.79, 5.33], ["Ru", 2.69, -15.55, -1.08], ["Ru", 5.39, -3.13, 1.0], ["Ru", 6.75, -3.97, 3.12], ["Ru", 5.33, -3.14, 5.42], ["Ru", 6.72, -3.91, 7.54], ["Ru", 10.76, -12.45, 1.09], ["Ru", 12.12, -13.23, 3.21], ["Ru", -1.36, -10.09, 9.53], ["Ru", 9.47, -10.07, -3.13], ["Ru", 10.79, -10.9, -1.06], ["Ru", 12.12, -10.14, 5.32], ["Ru", 2.69, -10.91, -1.06], ["Ru", 10.78, -7.79, 1.08], ["Ru", 12.13, -8.56, 3.2], ["Ru", 10.78, -7.79, 5.34], ["Ru", 1.37, -8.58, -1.12], ["Ru", 9.44, -5.45, 1.05], ["Ru", 10.78, -6.24, 3.17], ["Ru", 9.44, -5.48, 5.32], ["Ru", 10.73, -6.24, 7.42], ["Ru", 9.4, -5.42, 9.61], ["Ru", -0.01, -6.2, 3.27], ["Ru", 2.69, -12.45, 9.6], ["Ru", 9.45, -3.9, 3.12], ["Ru", 9.38, -3.91, 7.51], ["Ru", 8.08, -3.1, 9.6], ["Ru", -1.37, -3.9, 3.22], ["Ru", 6.74, -0.7, 5.41], ["Ru", 8.1, -1.53, 7.53], ["Ru", 12.12, -10.11, 1.08], ["Ru", 13.47, -10.89, 3.2], ["Ru", 5.39, -17.12, 5.31], ["Ru", 12.13, -8.53, -1.04], ["Ru", 13.48, -7.77, 1.06], ["Ru", 4.05, -8.56, -5.34], ["Ru", 6.74, -14.78, 9.58], ["Ru", 13.49, -6.22, 3.18], ["Ru", 12.13, -5.47, 5.25], ["Ru", 2.72, -6.28, -1.07], ["Ru", 10.81, -3.08, 5.26], ["Ru", 4.08, -10.07, 13.85], ["Ru", 10.75, -1.51, 7.46], ["Ru", 14.82, -10.09, 1.07], ["Ru", 5.34, -10.9, -5.39], ["Hf", 0.0, -7.79, 1.07], ["Hf", 6.75, -8.51, -0.97], ["Hf", 6.73, -10.17, -3.28], ["Hf", 5.43, -1.57, 3.22], ["Hf", 8.05, -3.09, 5.3], ["Hf", 1.34, -3.89, -1.07]]}, "run_times": ["relaxations with the learned potential PET-MAD, and not DFT, 4 runs (192 atoms): 36 to 43 s each on 4 vCPUs (AMD EPYC).", "PBEsol relaxation, in VASP, 4 runs (192 atoms): 1,174 to 2,320 s each on 32 vCPUs (AMD EPYC, Intel Xeon).", "r²SCAN single point with optical matrix elements, in VASP, 6 runs (192 atoms): 1,785 to 6,985 s each on 32 vCPUs (AMD EPYC, Intel Xeon).", "PBEsol single point with optical matrix elements, in VASP, 6 runs (192 atoms): 1,512 to 5,145 s each on 32 vCPUs (AMD EPYC, Intel Xeon).", "LDA single point with optical matrix elements, in VASP, 6 runs (192 atoms): 1,938 to 4,217 s each on 32 vCPUs (AMD EPYC, Intel Xeon)."]}